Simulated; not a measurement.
{"formula": "Sc5As2S", "space_group": "Pnma", "property": "Bader charges", "method": {"name": "r²SCAN, with Bader's analysis of the density", "program": "our DFT code", "known_error": "In our tests on over 100 crystals, our DFT code's and VASP's mean charges of an element differed by 0.01 e in the median, and by about 0.3 e at most, in perchlorates, where our DFT code's match a calculation with all the electrons."}, "notes": ["Sites are numbered by element in the order of the structure's list, and are given only where an element's atoms differ by 0.05 e or more.", "A Bader charge is not an oxidation state: in a salt it's usually smaller, and in an alloy it also counts how the atoms share the space.", "Our own script averages the atoms' charges, and gives any maximum of the density on a bond between two like atoms of a non-metal or metalloid to those atoms.", "Electrons between the atoms, as in an electride, count as an atom's unless the density has a maximum there."], "values": {"mean_charges_e": {"Sc": 1.23, "As": -2.09, "S": -2.0}, "charges_of_unlike_sites_e": {"Sc1": 0.88, "Sc2": 1.43, "Sc3": 1.41, "Sc4": 1.23}, "mean_basin_volumes_Å3": {"Sc": 13.1, "As": 30.2, "S": 25.4}}, "structure": {"cell": {"a": 10.718, "b": 7.924, "c": 7.133}, "sites": [["Sc", "4c", 0.0006, 0.25, 0.0302], ["Sc", "4c", 0.212, 0.25, 0.3503], ["Sc", "4c", 0.2962, 0.25, 0.8621], ["Sc", "8d", 0.0688, 0.0472, 0.6899], ["As", "8d", 0.1725, 0.5077, 0.0719], ["S", "4c", 0.4878, 0.25, 0.0693]], "relaxed_in": "r²SCAN", "starting_structure": "a calculated one from the Alexandria database"}, "ground_state": {"method": "r²SCAN", "program": "our DFT code", "energy_above_hull_meV_per_atom": 8, "magnetic_order": "none"}, "run_times": {"this_property": ["Our DFT code, r²SCAN single point with Bader charges (32 atoms, 150 k-points): 55 s on 16 vCPUs (AMD EPYC)."]}}